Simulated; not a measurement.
{"material": "amorphous Al₀.₇Y₀.₃O₁.₅ on monolayer MoTe₂", "family": "amorphous insulators on monolayer channels", "design": {"channel": "MoTe2", "host": "Al", "guest": "Y", "share": 0.3, "nitrogen": 0}, "what": "one periodic stack of amorphous Al₀.₇Y₀.₃O₁.₅ and monolayer MoTe₂, with two interfaces", "formula": "Al45Mo12Y19H8O100Te24", "method": "A stack is periodic, with one perfect trigonal prismatic sheet of 12 formula units between the two faces of a film of the insulator. The film was melted and quenched alone by the learned potential PET-MAD, with every mass set to 25 u, and four hydrogens on each face, which extra anions balance (two H₂O in an oxide). Restraints kept it within 21 Å, the anions apart, and each hydrogen on an anion near its face. That potential, with D3's dispersion, laid the sheet on the film and set the stack's height. Then r²SCAN+rVV10 relaxed its atoms for up to about eight steps at Γ, and r²SCAN at one other k-point lined up the sheet and the film's middle by the potentials at their atoms. The insulator's edges are medians over 6 cells of the glass alone, which PET-MAD quenched and r²SCAN relaxed. They are from PBE0 with 1/ε∞ of exact exchange, in one snapshot of PET-MAD's zero-point and 300 K vibrations. The sheet is cut from the 2H crystal, as r²SCAN+rVV10 relaxes that. Its edges are the free sheet's in HSE06, each moved as spin–orbit coupling moves r²SCAN's. The code is our DFT code, but for the crystal, the spin–orbit shifts and the glass's ε∞, which are VASP's.", "check_against_measurements": {"summary": "This method failed its check, against 20 barriers for holes by photoemission on MoS₂ and WS₂ of one or more layers. A change of insulator was 1.31 eV off (root mean square), where 0.5 was allowed and predicting no change gives 1.28. The values were 1.0 eV off, and the worst, one each of TiO₂ and ZnO, 2.5 eV. Three changes of channel on silica were 0.95 eV off, against 0.57. Six conduction edges by internal photoemission were from 0.4 eV too low to 1.4 eV too high. These figures are from before hydrogen was tethered to the anions in the melt. The channel's gap, which the barrier for electrons subtracts, is unchecked, as are the density, the permittivity and the bonds.", "properties": {}}, "caveats": ["The barriers rest on the dipoles of the film's faces, which the potential and the assumed amount of hydrogen set, and the standard errors leave that out. The potential feels no long-range field, and nothing keeps a film unpolarised. So a stack's barriers are for the film's middle, between faces whose own can differ by 2 eV. An insulator that is grown on a sheet may meet it quite differently, and its screening of the sheet's gap isn't included.", "A stack has a gap if r²SCAN gives it over 0.3 eV at its one k-point. The others are averaged in, and the mean is unsound if they are the majority.", "By our own rule, a cell is partly crystallised if its cations' strongest Bragg peak is over half a perfect crystal's. Glassy ones have 0.15 to 0.4 of it, and some lie between.", "The hybrid's gaps of these glasses can miss those of real films by about 2 eV either way. Silica's is 9.9 eV against a measured 8.9 (Afanas'ev and Stesmans, 2000).", "The quick quench leaves defects in some films, such as molecules of water, or silicon with under four anions."], "this_stack": {"electron_barrier_ev": 2.132, "hole_barrier_ev": 3.07, "r2scan_gap_at_one_k_point_ev": 1.512}, "mean_of_all_stacks": {"electron_barrier_ev": 2.07, "hole_barrier_ev": 3.133, "percent_with_a_gap": 100.0}, "partly_crystallised": false, "strongest_bragg_peak_of_the_cations": 0.205, "closest_pair_across_without_hydrogen": {"atoms": "Te–O", "angstrom": 2.89}, "hydrogens_on_no_anion": 0, "oxygens_with_two_or_more_hydrogens": 0, "quench_ps": 14.1, "structure_from_learned_potential": {"lattice_angstrom": [[12.271, 0.0, 0.0], [-6.135, 10.627, 0.0], [0.0, 0.0, 25.924]], "sites_fractional": [["Mo", 0.1659, 0.6899, 0.064], ["Te", 0.8328, 0.3563, 0.9921], ["Te", 0.8329, 0.3603, 0.1299], ["Mo", 0.3324, 0.0219, 0.0642], ["Te", 0.0024, 0.6915, 0.9927], ["Te", 0.9973, 0.6883, 0.1319], ["Mo", 0.1652, 0.1897, 0.0637], ["Te", 0.8332, 0.8562, 0.9936], ["Te", 0.8324, 0.8556, 0.1313], ["Mo", 0.3335, 0.5226, 0.064], ["Te", 0.9998, 0.1898, 0.9934], ["Te", 0.9976, 0.1902, 0.1326], ["Mo", 0.4987, 0.8557, 0.0633], ["Te", 0.1685, 0.5249, 0.9951], ["Te", 0.1648, 0.5214, 0.1328], ["Mo", 0.4993, 0.3553, 0.0633], ["Te", 0.1665, 0.0232, 0.9946], ["Te", 0.1648, 0.0222, 0.1328], ["Mo", 0.6656, 0.6891, 0.0622], ["Te", 0.3321, 0.3554, 0.9945], ["Te", 0.3328, 0.3553, 0.1328], ["Mo", 0.8332, 0.0239, 0.0626], ["Te", 0.4981, 0.6889, 0.9939], ["Te", 0.5007, 0.6899, 0.1324], ["Mo", 0.6666, 0.1911, 0.0621], ["Te", 0.3321, 0.8552, 0.9946], ["Te", 0.3327, 0.8555, 0.1333], ["Mo", 0.8333, 0.525, 0.0607], ["Te", 0.4971, 0.1868, 0.9942], ["Te", 0.5012, 0.19, 0.1326], ["Mo", 0.9999, 0.8558, 0.0629], ["Te", 0.6638, 0.5214, 0.9924], ["Te", 0.6676, 0.5236, 0.1313], ["Mo", 0.9988, 0.3563, 0.0626], ["Te", 0.6651, 0.0218, 0.9934], ["Te", 0.6662, 0.0257, 0.1311], ["O", 0.9512, 0.7647, 0.5821], ["O", 0.6671, 0.7734, 0.7147], ["Al", 0.8001, 0.1323, 0.2564], ["O", 0.0, 0.5469, 0.4102], ["O", 0.4575, 0.9194, 0.472], ["Al", 0.5239, 0.9965, 0.7661], ["O", 0.9484, 0.7278, 0.4532], ["O", 0.2526, 0.533, 0.4083], ["O", 0.4203, 0.5009, 0.5555], ["Al", 0.044, 0.6431, 0.7086], ["Y", 0.2316, 0.3853, 0.5139], ["O", 0.9659, 0.2765, 0.68], ["O", 0.0524, 0.4215, 0.8769], ["Al", 0.1476, 0.1863, 0.5964], ["Al", 0.2437, 0.7437, 0.6308], ["Al", 0.7586, 0.2967, 0.2854], ["O", 0.6264, 0.1476, 0.5081], ["Y", 0.5454, 0.9838, 0.3432], ["O", 0.5692, 0.2891, 0.8737], ["Al", 0.6879, 0.4696, 0.3536], ["O", 0.1402, 0.6083, 0.3196], ["O", 0.0047, 0.3627, 0.7879], ["Al", 0.4899, 0.8733, 0.5321], ["O", 0.292, 0.1957, 0.3652], ["O", 0.5288, 0.4517, 0.3363], ["Al", 0.8466, 0.7111, 0.3354], ["O", 0.729, 0.6225, 0.3843], ["O", 0.8299, 0.3514, 0.4738], ["Y", 0.0115, 0.3837, 0.6047], ["O", 0.3294, 0.1691, 0.8164], ["Al", 0.5528, 0.4042, 0.4648], ["O", 0.4163, 0.1526, 0.6223], ["Al", 0.9444, 0.281, 0.846], ["Y", 0.1433, 0.9505, 0.6753], ["Y", 0.3541, 0.7284, 0.4329], ["O", 0.5986, 0.9305, 0.8149], ["O", 0.2558, 0.2266, 0.5448], ["O", 0.2042, 0.6508, 0.7949], ["Al", 0.7855, 0.6644, 0.4491], ["O", 0.6703, 0.126, 0.2908], ["O", 0.2913, 0.0967, 0.7177], ["O", 0.1746, 0.8417, 0.2841], ["O", 0.1439, 0.245, 0.4502], ["O", 0.1695, 0.6372, 0.6816], ["O", 0.8139, 0.8269, 0.6249], ["Y", 0.4771, 0.2174, 0.3593], ["O", 0.0764, 0.0258, 0.6143], ["O", 0.0831, 0.1858, 0.7555], ["Al", 0.4708, 0.0684, 0.483], ["Al", 0.3955, 0.5971, 0.6055], ["O", 0.2282, 0.5272, 0.585], ["O", 0.3883, 0.7516, 0.6427], ["O", 0.3887, 0.0242, 0.3342], ["Al", 0.2285, 0.1616, 0.7656], ["O", 0.2621, 0.8961, 0.633], ["O", 0.782, 0.3698, 0.6803], ["O", 0.1834, 0.7001, 0.477], ["O", 0.5151, 0.0562, 0.6935], ["O", 0.0849, 0.7984, 0.8304], ["Y", 0.5734, 0.6761, 0.5153], ["Al", 0.9854, 0.299, 0.3392], ["O", 0.4782, 0.9536, 0.5881], ["Al", 0.8525, 0.5486, 0.801], ["O", 0.9166, 0.4904, 0.5697], ["Al", 0.7562, 0.0609, 0.8167], ["O", 0.8073, 0.2286, 0.5929], ["Al", 0.0581, 0.3119, 0.7349], ["Al", 0.9801, 0.5375, 0.3422], ["Al", 0.3881, 0.0687, 0.8296], ["O", 0.6656, 0.8891, 0.3525], ["O", 0.6595, 0.3464, 0.3092], ["O", 0.6412, 0.8933, 0.5227], ["O", 0.3871, 0.5585, 0.325], ["O", 0.5343, 0.3129, 0.5188], ["Al", 0.0503, 0.5217, 0.8125], ["O", 0.8433, 0.6875, 0.7851], ["O", 0.919, 0.0267, 0.4065], ["Al", 0.9571, 0.9021, 0.4297], ["Al", 0.2008, 0.6171, 0.5307], ["O", 0.9561, 0.8532, 0.3621], ["O", 0.1198, 0.9876, 0.4357], ["Y", 0.5772, 0.6805, 0.351], ["O", 0.9636, 0.545, 0.7577], ["Al", 0.2408, 0.5457, 0.3392], ["O", 0.7152, 0.4051, 0.7966], ["O", 0.2037, 0.4391, 0.7214], ["Y", 0.2967, 0.3722, 0.3801], ["O", 0.1478, 0.6896, 0.5767], ["O", 0.9501, 0.8354, 0.7058], ["O", 0.8317, 0.2756, 0.2303], ["O", 0.5372, 0.7231, 0.4342], ["O", 0.7144, 0.0773, 0.7495], ["O", 0.1632, 0.7999, 0.3838], ["O", 0.7877, 0.988, 0.2399], ["O", 0.0722, 0.037, 0.2933], ["O", 0.9722, 0.2967, 0.4083], ["Al", 0.9697, 0.0537, 0.7907], ["O", 0.6446, 0.4221, 0.6083], ["O", 0.9244, 0.1301, 0.8402], ["O", 0.8422, 0.1295, 0.4787], ["Al", 0.7408, 0.1917, 0.4589], ["O", 0.7536, 0.7492, 0.2984], ["O", 0.6713, 0.9567, 0.6446], ["O", 0.0706, 0.99, 0.7852], ["Y", 0.7609, 0.1935, 0.6782], ["O", 0.332, 0.3238, 0.7482], ["O", 0.8652, 0.5794, 0.3271], ["O", 0.5031, 0.8575, 0.7261], ["O", 0.3739, 0.7818, 0.3483], ["Al", 0.4446, 0.1577, 0.689], ["Al", 0.9446, 0.9038, 0.58], ["O", 0.9513, 0.5582, 0.8519], ["O", 0.3812, 0.7057, 0.5253], ["O", 0.2593, 0.2852, 0.6424], ["Al", 0.6596, 0.8947, 0.7523], ["O", 0.9647, 0.6513, 0.6551], ["Y", 0.2738, 0.1486, 0.4701], ["O", 0.6598, 0.5619, 0.4873], ["Y", 0.5066, 0.3648, 0.7882], ["Al", 0.2099, 0.7976, 0.7943], ["O", 0.734, 0.5948, 0.6886], ["O", 0.357, 0.9315, 0.7901], ["Al", 0.2341, 0.7777, 0.3296], ["O", 0.9081, 0.1571, 0.3067], ["Al", 0.9884, 0.6452, 0.5871], ["Y", 0.708, 0.9317, 0.4366], ["O", 0.5404, 0.3174, 0.7067], ["O", 0.8095, 0.9493, 0.7834], ["O", 0.5618, 0.7124, 0.6002], ["Al", 0.9854, 0.423, 0.4509], ["Al", 0.6711, 0.8092, 0.6459], ["Y", 0.1792, 0.9864, 0.3509], ["O", 0.1234, 0.799, 0.7373], ["O", 0.4003, 0.3829, 0.4522], ["O", 0.5436, 0.1398, 0.7998], ["O", 0.0547, 0.2469, 0.5716], ["O", 0.575, 0.5576, 0.7809], ["O", 0.1452, 0.38, 0.3276], ["Al", 0.8662, 0.7249, 0.6559], ["Al", 0.5099, 0.9183, 0.6566], ["O", 0.7959, 0.8117, 0.454], ["O", 0.0952, 0.4604, 0.5024], ["O", 0.9181, 0.9828, 0.5332], ["O", 0.3435, 0.0355, 0.5254], ["O", 0.4299, 0.1355, 0.4342], ["O", 0.3542, 0.0038, 0.8904], ["Y", 0.8079, 0.0625, 0.5591], ["O", 0.4035, 0.5421, 0.669], ["Al", 0.3706, 0.0136, 0.5885], ["Al", 0.9991, 0.8234, 0.7725], ["O", 0.9006, 0.3784, 0.3246], ["Y", 0.3324, 0.6427, 0.7221], ["O", 0.664, 0.0911, 0.4074], ["Al", 0.9814, 0.1709, 0.4401], ["Al", 0.0749, 0.7067, 0.4359], ["Y", 0.7236, 0.3389, 0.5519], ["Al", 0.671, 0.2673, 0.8318], ["O", 0.6258, 0.3803, 0.4104], ["Al", 0.3045, 0.3896, 0.6939], ["Y", 0.4476, 0.3397, 0.5874], ["Al", 0.7029, 0.6597, 0.7456], ["Y", 0.8698, 0.9606, 0.318], ["Al", 0.683, 0.4292, 0.6733], ["O", 0.7766, 0.2127, 0.8465], ["H", 0.7286, 0.922, 0.2181], ["H", 0.1117, 0.1196, 0.2781], ["H", 0.5061, 0.448, 0.3004], ["H", 0.2156, 0.8813, 0.2524], ["H", 0.035, 0.7169, 0.8495], ["H", 0.0325, 0.4538, 0.9072], ["H", 0.5979, 0.3473, 0.9021], ["H", 0.3074, 0.0311, 0.9111]]}, "structure_after_r2scan": {"lattice_angstrom": [[12.271, 0.0, 0.0], [-6.135, 10.627, 0.0], [0.0, 0.0, 25.924]], "sites_fractional": [["Mo", 0.1614, 0.7227, 0.0703], ["Te", 0.8297, 0.3895, 0.9995], ["Te", 0.8295, 0.394, 0.1389], ["Mo", 0.3299, 0.0548, 0.0697], ["Te", 0.998, 0.7233, 0.9987], ["Te", 0.9943, 0.7223, 0.1389], ["Mo", 0.1622, 0.2226, 0.0694], ["Te", 0.8291, 0.889, 0.9995], ["Te", 0.8299, 0.887, 0.1368], ["Mo", 0.3298, 0.5557, 0.0702], ["Te", 0.9954, 0.2229, 0.0001], ["Te", 0.9955, 0.2218, 0.1393], ["Mo", 0.4944, 0.8874, 0.0697], ["Te", 0.1624, 0.5562, 0.0018], ["Te", 0.1615, 0.555, 0.1396], ["Mo", 0.4952, 0.3892, 0.07], ["Te", 0.1641, 0.0566, 0.9999], ["Te", 0.1622, 0.055, 0.1385], ["Mo", 0.6608, 0.7214, 0.0685], ["Te", 0.3291, 0.3894, 0.0004], ["Te", 0.3284, 0.3883, 0.1395], ["Mo", 0.8298, 0.0561, 0.0692], ["Te", 0.4939, 0.7217, 0.9997], ["Te", 0.497, 0.7225, 0.1393], ["Mo", 0.6644, 0.225, 0.07], ["Te", 0.3282, 0.8868, 0.0004], ["Te", 0.3287, 0.8884, 0.1396], ["Mo", 0.83, 0.5581, 0.0679], ["Te", 0.4966, 0.223, 0.0015], ["Te", 0.4964, 0.2228, 0.1394], ["Mo", 0.997, 0.8883, 0.0684], ["Te", 0.6606, 0.5547, 0.9992], ["Te", 0.6634, 0.5567, 0.1383], ["Mo", 0.9939, 0.3881, 0.0703], ["Te", 0.6617, 0.0559, 0.0004], ["Te", 0.6621, 0.0561, 0.1381], ["O", 0.9372, 0.7454, 0.5796], ["O", 0.6753, 0.7792, 0.7099], ["Al", 0.799, 0.12, 0.2612], ["O", 0.002, 0.5387, 0.4112], ["O", 0.4632, 0.907, 0.4762], ["Al", 0.5237, 0.9952, 0.765], ["O", 0.9541, 0.7165, 0.4612], ["O", 0.268, 0.5197, 0.4158], ["O", 0.4253, 0.5009, 0.5474], ["Al", 0.0466, 0.642, 0.7063], ["Y", 0.2586, 0.4033, 0.4907], ["O", 0.9631, 0.2862, 0.6784], ["O", 0.0515, 0.4232, 0.8761], ["Al", 0.1466, 0.1785, 0.5902], ["Al", 0.2461, 0.7426, 0.6297], ["Al", 0.767, 0.2928, 0.2856], ["O", 0.6209, 0.1415, 0.5074], ["Y", 0.5567, 0.9596, 0.3431], ["O", 0.5832, 0.3119, 0.8691], ["Al", 0.688, 0.4534, 0.3522], ["O", 0.1545, 0.6097, 0.3251], ["O", 0.0076, 0.364, 0.7868], ["Al", 0.4969, 0.8635, 0.5366], ["O", 0.3069, 0.1783, 0.3525], ["O", 0.5397, 0.4503, 0.3324], ["Al", 0.8523, 0.7006, 0.339], ["O", 0.7342, 0.602, 0.3866], ["O", 0.8254, 0.3406, 0.4746], ["Y", 0.0099, 0.3671, 0.5976], ["O", 0.3298, 0.1711, 0.813], ["Al", 0.5533, 0.3873, 0.4603], ["O", 0.4223, 0.1532, 0.6187], ["Al", 0.9456, 0.2825, 0.8448], ["Y", 0.1469, 0.9529, 0.6714], ["Y", 0.3567, 0.7214, 0.438], ["O", 0.6014, 0.9345, 0.8123], ["O", 0.2514, 0.2363, 0.5379], ["O", 0.2022, 0.6504, 0.7931], ["Al", 0.7929, 0.6479, 0.4502], ["O", 0.6756, 0.124, 0.2983], ["O", 0.2941, 0.0977, 0.7143], ["O", 0.1532, 0.8186, 0.2928], ["O", 0.1474, 0.234, 0.4425], ["O", 0.1766, 0.6417, 0.6821], ["O", 0.8236, 0.8457, 0.6143], ["Y", 0.4826, 0.1819, 0.3541], ["O", 0.0892, 0.0148, 0.6026], ["O", 0.0817, 0.1865, 0.7514], ["Al", 0.468, 0.0538, 0.4814], ["Al", 0.3957, 0.5938, 0.5979], ["O", 0.223, 0.5119, 0.5853], ["O", 0.3915, 0.7517, 0.6412], ["O", 0.3807, 0.9714, 0.3327], ["Al", 0.2296, 0.1625, 0.7618], ["O", 0.264, 0.8944, 0.6307], ["O", 0.7552, 0.3526, 0.6596], ["O", 0.1835, 0.6834, 0.4802], ["O", 0.5141, 0.0552, 0.693], ["O", 0.0838, 0.8005, 0.8268], ["Y", 0.5972, 0.6708, 0.5161], ["Al", 0.992, 0.2942, 0.3404], ["O", 0.4836, 0.9536, 0.5884], ["Al", 0.8503, 0.5453, 0.7961], ["O", 0.9141, 0.4773, 0.5672], ["Al", 0.7584, 0.0631, 0.814], ["O", 0.8023, 0.2111, 0.5888], ["Al", 0.0574, 0.3144, 0.7323], ["Al", 0.992, 0.5363, 0.342], ["Al", 0.3889, 0.0712, 0.8269], ["O", 0.6684, 0.8708, 0.3586], ["O", 0.6615, 0.3368, 0.3057], ["O", 0.6493, 0.8854, 0.5262], ["O", 0.3934, 0.5457, 0.327], ["O", 0.5136, 0.2905, 0.5143], ["Al", 0.0494, 0.5215, 0.8104], ["O", 0.8444, 0.6861, 0.7786], ["O", 0.9136, 0.0137, 0.4107], ["Al", 0.9562, 0.9024, 0.4458], ["Al", 0.1967, 0.6018, 0.534], ["O", 0.9531, 0.8399, 0.3703], ["O", 0.1219, 0.9823, 0.4381], ["Y", 0.5807, 0.6627, 0.3574], ["O", 0.9612, 0.5391, 0.7533], ["Al", 0.2562, 0.5491, 0.3455], ["O", 0.7137, 0.4011, 0.7891], ["O", 0.2046, 0.4369, 0.7177], ["Y", 0.3067, 0.3531, 0.3674], ["O", 0.144, 0.6784, 0.578], ["O", 0.9513, 0.8375, 0.699], ["O", 0.8273, 0.2572, 0.2301], ["O", 0.5363, 0.7106, 0.4406], ["O", 0.7199, 0.0785, 0.7462], ["O", 0.1784, 0.7959, 0.3912], ["O", 0.7604, 0.9644, 0.2513], ["O", 0.0648, 0.0154, 0.2957], ["O", 0.9692, 0.2871, 0.4093], ["Al", 0.9708, 0.0551, 0.7876], ["O", 0.6363, 0.4344, 0.5996], ["O", 0.9263, 0.1319, 0.8373], ["O", 0.8443, 0.1216, 0.4815], ["Al", 0.7388, 0.1801, 0.4609], ["O", 0.7559, 0.738, 0.3038], ["O", 0.6731, 0.9565, 0.6435], ["O", 0.0711, 0.9908, 0.78], ["Y", 0.7589, 0.1893, 0.6737], ["O", 0.3315, 0.3237, 0.7442], ["O", 0.872, 0.5709, 0.3265], ["O", 0.5055, 0.8573, 0.7247], ["O", 0.3786, 0.7559, 0.3536], ["Al", 0.4476, 0.1603, 0.6857], ["Al", 0.9561, 0.8953, 0.5691], ["O", 0.9467, 0.5555, 0.8477], ["O", 0.3797, 0.6973, 0.5336], ["O", 0.2523, 0.2725, 0.6389], ["Al", 0.6642, 0.8977, 0.7489], ["O", 0.9642, 0.6458, 0.6533], ["Y", 0.2794, 0.142, 0.4704], ["O", 0.665, 0.5387, 0.4862], ["Y", 0.5068, 0.3687, 0.7847], ["Al", 0.2086, 0.7968, 0.7914], ["O", 0.7342, 0.5986, 0.6811], ["O", 0.3561, 0.9315, 0.7895], ["Al", 0.2565, 0.7908, 0.3343], ["O", 0.9135, 0.1488, 0.3093], ["Al", 0.9837, 0.6308, 0.5859], ["Y", 0.7081, 0.9203, 0.4414], ["O", 0.5376, 0.3221, 0.7017], ["O", 0.8109, 0.9482, 0.7816], ["O", 0.5655, 0.706, 0.5991], ["Al", 0.98, 0.4119, 0.4519], ["Al", 0.6775, 0.812, 0.6414], ["Y", 0.1679, 0.9671, 0.3564], ["O", 0.1222, 0.7988, 0.7342], ["O", 0.4049, 0.3728, 0.4427], ["O", 0.5446, 0.1393, 0.7979], ["O", 0.0188, 0.1983, 0.5779], ["O", 0.5765, 0.5603, 0.7742], ["O", 0.153, 0.3802, 0.3316], ["Al", 0.8701, 0.726, 0.649], ["Al", 0.5111, 0.9173, 0.6562], ["O", 0.7832, 0.7853, 0.4563], ["O", 0.0914, 0.4425, 0.503], ["O", 0.9443, 0.9613, 0.5129], ["O", 0.3409, 0.0246, 0.5238], ["O", 0.4194, 0.1061, 0.4291], ["O", 0.3638, 0.023, 0.8904], ["Y", 0.8198, 0.0543, 0.5623], ["O", 0.4004, 0.5339, 0.6621], ["Al", 0.3748, 0.0113, 0.5868], ["Al", 0.9985, 0.8241, 0.7671], ["O", 0.9113, 0.3761, 0.3229], ["Y", 0.3374, 0.638, 0.7177], ["O", 0.6608, 0.074, 0.4097], ["Al", 0.9825, 0.1629, 0.4406], ["Al", 0.0787, 0.6971, 0.4393], ["Y", 0.7164, 0.3282, 0.5548], ["Al", 0.6721, 0.2697, 0.8288], ["O", 0.6181, 0.3526, 0.4059], ["Al", 0.3011, 0.3839, 0.6885], ["Y", 0.4389, 0.337, 0.5821], ["Al", 0.7055, 0.6615, 0.7394], ["Y", 0.869, 0.946, 0.3243], ["Al", 0.6727, 0.4316, 0.6643], ["O", 0.7778, 0.2146, 0.8435], ["H", 0.7174, 0.9024, 0.225], ["H", 0.1096, 0.0897, 0.275], ["H", 0.5254, 0.4486, 0.2958], ["H", 0.1717, 0.8493, 0.258], ["H", 0.0335, 0.7225, 0.847], ["H", 0.0357, 0.4563, 0.9071], ["H", 0.5581, 0.2943, 0.9048], ["H", 0.3164, 0.0538, 0.9087]]}, "definitions": "The barrier for holes is the channel's valence edge less the insulator's, and that for electrons is the insulator's conduction edge less the channel's. By our own rule, the glass's valence edge passes over one filled level for every 20 anions, which in oxides usually puts it 0.2 to 0.7 eV under the highest, and with nitrogen can put it further. Its conduction edge passes over up to as many empty levels that are spread over fewer than ten atoms.", "run_times": ["r²SCAN and HSE06 on the channel in our DFT code, 2 runs (3 to 12 atoms): 17 to 235 s each on 16 vCPUs (AMD EPYC, Intel Xeon).", "melt, quench and vibrations of the glass with PET-MAD, 6 runs (115 atoms): 1,015 to 2,264 s each on 4 vCPUs (AMD EPYC, Intel Xeon).", "r²SCAN relaxation of the glass in our DFT code, 6 runs (115 atoms): 102 to 998 s each on 16 vCPUs (AMD EPYC, Intel Xeon).", "levels of the glass in our DFT code, once with HSE06 and twice with dielectric-dependent PBE0, 6 runs (115 atoms): 194 to 282 s each on 16 vCPUs (AMD EPYC, Intel Xeon).", "melt and quench of the film with PET-MAD, 16 runs (172 atoms): 1,478 to 4,420 s each on 4 vCPUs (AMD EPYC, Intel Xeon).", "relaxation of the sheet on the film with PET-MAD and D3, 16 runs (208 atoms): 349 to 1,325 s each on 4 vCPUs (AMD EPYC, Intel Xeon).", "r²SCAN+rVV10 relaxation of the stack in our DFT code, 16 runs (208 atoms): 93 to 242 s each on 16 vCPUs (AMD EPYC, Intel Xeon)."]}